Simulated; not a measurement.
{"formula": "ZnS", "space_group": "F-43m", "property": "a first look at the phonon spectrum and its stability", "method": {"name": "harmonic phonons in a learned potential, starting from the crystal as relaxed in r²SCAN", "program": "the learned potential PET-OMat", "settings": {"potential": "PET-OMat"}, "run_in": "PET-OMat", "by_quantity": ["standard entropy: PET-OMat, harmonic, on a structure that the potential relaxed and DFT didn't, at 298 K", "heat capacity: PET-OMat, harmonic, at constant volume, on a structure that the potential relaxed and DFT didn't, at 298 K", "highest phonon at Γ without LO–TO splitting: PET-OMat, harmonic, on a structure that the potential relaxed and DFT didn't"], "in_general": "The potential, and not DFT, relaxes the crystal. Force constants come from moving each atom in a supercell. A potential has no electric fields or spins, so the LO–TO splitting is missing. In PET-MAD, 14 of 217 non-magnetic crystals known at room temperature have imaginary modes, and nine in ten of the stable ones' entropies lie within 8% of measured ones (CRC Handbook; Robie and Hemingway, 1995). The potential gives the forces, and no DFT is run. Our own scripts relax the crystal, and find the force constants and frequencies at the calculated wavevectors. phonopy interpolates, and the scripts sum over its modes."}, "notes": ["Dispersion: every mode's frequency in cm⁻¹ along three lines from Γ, in the reciprocal axes of the conventional cell, up to the wave that doubles the primitive cell. A point with * is interpolated."], "structure": {"cell": {"a": 5.39}, "sites": [["Zn", "4a", 0, 0, 0], ["S", "4c", 0.25, 0.25, 0.25]], "relaxed_in": "r²SCAN", "starting_structure": "a measured one from the Crystallography Open Database"}, "values": {"has_no_imaginary_phonon_by_a_learned_potential": true, "lowest_optical_phonon_at_Γ_(negative_if_imaginary)_by_a_learned_potential_in_cm⁻¹": 260, "highest_phonon_at_Γ_without_the_LO_shift_by_a_learned_potential_in_cm⁻¹": 260, "lowest_phonon_among_the_waves_that_double_the_cell_(negative_if_imaginary)_by_a_learned_potential_in_cm⁻¹": 71, "most_imaginary_phonon_(negative_or_0_if_there_is_none)_by_a_learned_potential_in_cm⁻¹": 0, "top_of_the_phonon_spectrum_by_a_learned_potential_in_cm⁻¹": 333, "mean_phonon_frequency_by_a_learned_potential_in_cm⁻¹": 205, "ratio_of_the_lowest_phonon_gap's_upper_edge_to_its_lower_(1_if_there_is_no_gap)_by_a_learned_potential": 1.26, "zero-point_energy_by_a_learned_potential_in_meV_per_atom": 38.1, "vibrational_entropy_at_298_K_by_a_learned_potential_in_J/(K·mol_of_atoms)": 30.0, "harmonic_heat_capacity_at_298_K_by_a_learned_potential_in_J/(K·mol_of_atoms)": 22.7}, "notes_on_the_results": {"notes": ["Harmonic phonons in the learned potential PET-OMat, which learned PBE, from moving each atom in a supercell at least 18 Å across. The potential itself relaxed the crystal, to 20.20 Å³ per atom, and every value here is for that structure, which DFT didn't relax. The potential has no electric fields, so a polar insulator's LO–TO splitting is missing, and the top of its spectrum may be too low.", "Stability: no mode is imaginary at the wavevectors that were calculated, and the interpolation finds none between them, though it can miss a weak instability to a uniform strain.", "At Γ the optical modes are at 260 (×3) cm⁻¹. The whole spectrum's top is 333 cm⁻¹.", "On the zone's boundary, where a wave doubles the cell, the lowest mode at each point is 71 cm⁻¹ at L and 90 cm⁻¹ at X. The softest has 76% of its kinetic energy on Zn and 24% on S, and moves the atoms mostly across the wavevector. Zn moves furthest.", "Branches, with each element's share of their kinetic energy: 3 from 0 to 206 cm⁻¹ (84% Zn, 16% S); 3 from 260 to 333 cm⁻¹ (84% S, 16% Zn). The gap between them is 54 cm⁻¹ wide, and the frequency of its upper edge is 1.26 times that of its lower edge.", "The mean frequency is 205 cm⁻¹. By element it is 145 for Zn and 265 for S. At 298 K the root-mean-square displacement along one axis is 0.104 Å for Zn and 0.090 Å for S.", "The zero-point energy is 38.1 meV per atom, and the vibrational free energy, with it, is −8 meV per atom at 298 K, −131 at 600 K and −352 at 1000 K. At 298 K the entropy is 30.0 and the heat capacity at constant volume 22.7 J/(K·mol of atoms), which is 91% of 3R. These leave out anharmonicity, thermal expansion and any part of the electrons or spins.", "Along (ζ, 0, 0), ζ = 0: 0 (×3), 260 (×3); ζ = 1/4*: 53 (×2), 71, 268 (×2), 301; ζ = 1/2: 77 (×2), 140, 277 (×2), 324; ζ = 3/4*: 87 (×2), 188, 289 (×2), 316; ζ = 1: 90 (×2), 206, 293 (×2), 312.", "Along (ζ, ζ, 0), ζ = 0: as above; ζ = 1/4: 47, 67, 108, 263, 271, 327; ζ = 1/2: 78, 107, 167, 274, 292, 323; ζ = 3/4: 89, 113, 191, 287, 295, 320; ζ = 1: 90 (×2), 206, 293 (×2), 312.", "Along (ζ, ζ, ζ), ζ = 0: as above; ζ = 1/8*: 38 (×2), 73, 263 (×2), 300; ζ = 1/4*: 59 (×2), 132, 269 (×2), 330; ζ = 3/8*: 67 (×2), 179, 272 (×2), 322; ζ = 1/2: 71 (×2), 192, 273 (×2), 322."]}, "run_times": {"this_calculation": ["The learned potential PET-OMat, relaxation, and finite-displacement phonons in a supercell (256 atoms, 12 displacements): 12 s on 4 vCPUs (Intel Xeon).", "phonopy, phonon spectrum and thermal properties from given force constants (2 atoms): 2 s on 4 vCPUs (AMD EPYC).", "phonopy, phonon dispersion from given force constants (2 atoms): 2 s on 4 vCPUs (AMD EPYC).", "Together these used 64 vCPU-seconds."]}}